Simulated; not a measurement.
{"formula": "PtZnGe", "space_group": "P4/nmm", "property": "band gap", "method": {"name": "HSE06, without phonons or spin–orbit coupling", "program": "dft", "known_error": "In our tests HSE06 closed several narrow gaps, of up to 0.3 eV, and an optical one of 0.75 eV. A zero can also be false where the real crystal has a lower symmetry."}, "caution": "The crystal's structure or ground state is in some doubt; see the notes after the results.", "structure": {"origin_choice": 2, "cell": {"a": 3.571, "c": 7.365}, "sites": [["Pt", "2c", 0.25, 0.25, 0.2717], ["Zn", "2a", 0.75, 0.25, 0], ["Ge", "2c", 0.25, 0.25, 0.6246]], "relaxed_in": "r²SCAN", "starting_structure": "a calculated one from the Alexandria database"}, "values": {"band_gap_eV": 0.0, "band_gap_with_spin_orbit_eV": null}, "ground_state": {"method": "r²SCAN", "program": "dft", "energy_above_hull_meV_per_atom": 80, "band_gap_eV": 0.0, "band_gap_with_spin_orbit_eV": 0.0, "magnetic_order": "none"}, "notes_on_the_results": {"notes": ["HSE06 with spin–orbit coupling wasn't run, since so plain a metal would have no gap with it either.", "The remaining notes are on the crystal's structure and ground state.", "Another structure of this formula, one from Alexandria in space group F-43m, lies 49 meV per atom below the crystal."]}, "run_times": {"this_property": ["HSE06 single point with band energies (6 atoms, 216 k-points, bands at 9 k-points): 21 s on 16 vCPUs (Intel Xeon)."]}}